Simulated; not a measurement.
{"formula": "Ca3Ni3PdO8", "space_group": "R-3m", "property": "band gap", "method": {"name": "HSE06, without phonons or spin–orbit coupling", "program": "dft", "known_error": "In our tests on 44 magnetic insulators of 3d metals, HSE06 missed the measured gap, mostly an edge of absorption, by 0.7 eV on average, and was usually too wide."}, "notes": ["Whether the gap is direct is judged in the zone of the magnetic cell, which is twice as large as the crystal's primitive cell and folds its bands.", "Excitations within a partly filled d shell can absorb light far below this gap.", "The remaining notes are on the crystal's structure and ground state.", "r²SCAN+U can choose the wrong magnetic order, or give one to a crystal that really has none."], "values": {"band_gap_eV": 2.9, "gap_type": "indirect", "least_direct_gap_eV": 3.23, "sizes_of_the_largest_moments_within_atomic_spheres_μB": {"Ni": 1.72, "O": 0.13}}, "structure": {"cell": {"a": 6.257, "c": 15.488}, "sites": [["Ca", "9d", 0.5, 0, 0.5], ["Ni", "9e", 0.5, 0, 0], ["Pd", "3a", 0, 0, 0], ["O", "6c", 0, 0, 0.2584], ["O", "18h", 0.1598, 0.8402, 0.0687]], "relaxed_in": "r²SCAN+U (U = 2.4 eV on Ni)", "starting_structure": "a calculated one from the Alexandria database"}, "ground_state": {"method": "r²SCAN+U", "program": "dft", "energy_above_hull_meV_per_atom": 40, "band_gap_eV": 1.72, "magnetic_order": "antiferromagnetic"}, "run_times": {"this_property": ["HSE06 single point with band energies (30 atoms, 25 k-points, bands at 3 k-points, spin-polarised): 65 s on 16 vCPUs (AMD EPYC)."]}}